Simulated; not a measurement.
{"formula": "BaS", "space_group": "Fm-3m", "property": "an insulator's onset of absorption, refractive index and limiting solar efficiency", "method": {"name": "an absorption spectrum, starting from the crystal as relaxed in r²SCAN+rVV10", "program": "dft", "settings": {"gap": "own", "wavelength": 589, "thickness": 500}, "run_in": "r²SCAN+rVV10", "by_quantity": ["optical gap: r²SCAN+rVV10 with independent particles and r²SCAN+rVV10's gap, where absorption reaches 1 per μm; by direct transitions alone, 0.11 eV above the indirect gap", "birefringence: r²SCAN+rVV10 with independent particles and r²SCAN+rVV10's gap, at 589 nm; in size", "birefringence: r²SCAN+rVV10 with independent particles and r²SCAN+rVV10's gap, at long wavelengths; in size", "electronic permittivity: r²SCAN+rVV10 with independent particles and r²SCAN+rVV10's gap", "refractive index: r²SCAN+rVV10 with independent particles and r²SCAN+rVV10's gap, at 589 nm", "refractive index: r²SCAN+rVV10 with independent particles and r²SCAN+rVV10's gap, at long wavelengths"], "in_general": "Direct transitions are summed as independent particles, usually on r²SCAN's bands, and all are moved by one shift, to the chosen method's least direct gap. Excitons, local fields, phonons and spin–orbit coupling are left out. Abbe numbers are typically a quarter too high, and absorption near the edge is often only half the measured. The DFT code gives the shifted dielectric function and the gap's transitions, from few k-points, since it interpolates by k·p theory. Our own scripts work out the absorption, indices, Kane energy and a film's limiting efficiency under NREL's ASTM G173 spectrum."}, "values": {"photon_energy_at_which_absorption_reaches_1_per_μm_in_eV": "2.61 (by direct transitions alone, 0.11 eV above the indirect gap)", "height_of_the_onset_of_absorption_above_the_band_gap_in_eV": 0.11, "Kane_energy_of_the_transition_across_the_least_direct_gap_in_eV": 2.24, "spread_of_the_onset_of_absorption_between_polarisations_in_eV": 0, "absorption_coefficient_at_589_nm_in_per_μm": 0, "limiting_solar_efficiency_of_a_film_500_nm_thick_in_%": 9.8, "refractive_index_at_589_nm": 2.33, "refractive_index_at_589_nm_if_that_lies_below_the_direct_gap": 2.33, "long-wave_refractive_index_by_independent_particles": 2.18, "electronic_permittivity_by_independent_particles": 4.74, "birefringence_at_589_nm": 0, "birefringence_at_589_nm_if_that_lies_below_the_direct_gap": 0, "long-wave_birefringence_by_independent_particles": 0, "Abbe_number": null}, "structure": {"cell": {"a": 6.392}, "sites": [["Ba", "4a", 0, 0, 0], ["S", "4b", 0.5, 0.5, 0.5]], "relaxed_in": "r²SCAN+rVV10", "starting_structure": "a measured one from the Crystallography Open Database"}, "notes_on_the_results": {"notes": ["Optical spectrum by independent particles, in the DFT code with r²SCAN+rVV10, without excitons, local fields, phonons or spin–orbit coupling. The least direct gap is the same as in r²SCAN+rVV10, 2.61 eV. The band gap in r²SCAN+rVV10 is 2.50 eV, and without phonons nothing is absorbed between the two.", "The transition across r²SCAN+rVV10's least direct gap, at X, is allowed: its Kane energy 2|p|²/m is 2.24 eV, as a mean over polarisations. That is summed over the 2 transitions within about 0.03 eV of the lowest.", "Averaged over polarisations, absorption reaches 1 per μm (10⁴ cm⁻¹) at 2.61 eV, which is 0.11 eV above the band gap of 2.50 eV, and 10 per μm at 3.05 eV. At 589 nm (2.10 eV) there is none.", "Up to 10 eV, the mean ε₂ has peaks of 7.0 at 6.3 eV, 7.5 at 7.2 eV and 5.5 at 8.1 eV.", "With the ions held, the mean permittivity is 4.74 in the static limit, for a long-wave index of 2.18. At 589 nm the refractive index is 2.33. The index rises by 0.2214 from 656 to 486 nm, for an Abbe number of 6.0, which doesn't count, since the crystal absorbs at or near those wavelengths.", "Sunlight (AM1.5G) offers 6.2 mA/cm² above the band gap of 2.50 eV, of which a film 500 nm thick on a mirror, with no reflection at its front, absorbs 4.9 by direct transitions. With only the radiative loss of a perfect absorber with that gap, the film's efficiency would be 9.8%."]}, "run_times": {"this_calculation": ["r²SCAN+rVV10 single point with independent-particle optics, 2 runs (2 atoms, 6×6×6 k-mesh): 8 s (18 empty bands) and 11 s (1 k-point for the optics, 11 empty bands) on 4 vCPUs (Intel Xeon)."]}}